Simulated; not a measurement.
{"film": "amorphous In–Ga–Zn oxide (In:Ga:Zn = 1:2:1)", "defect": "an oxygen vacancy", "series": "Oxygen vacancies in amorphous In–Ga–Zn oxide (In:Ga:Zn = 1:2:1), from site to site", "method": "Plane-wave PAW DFT in our DFT code, at the one k-point (¼, ¼, ¼) and at the film's own fixed lattice. r²SCAN found the structures, with the middle of a smooth cutoff at 330 eV in the searches and then at 540 eV. HSE06, DD-PBE0 and HISS are single points at those structures, at 510 eV. DD-PBE0 has 1/ε∞ = 0.287 of exact exchange, by the film's calculated ε∞, and HISS is a double range-separated hybrid. An even number of electrons was relaxed without spin, and then tested for a lower magnetic state in r²SCAN, but in the hybrids only at saddles with a narrow gap. \"HSE06, relaxed\" is no single point, but has each structure converged again in HSE06. At each charge DFT relaxed starting structures about the site, and for a full shell that stayed there a learned potential proposed more. The lowest form at the site was taken, which needn't be the lowest in the cell. Where hops were searched, it then settled, step by step, into any lower minimum that it reaches with its electrons kept, either over less than 0.2 eV or, if that minimum is no hop away, by a way no higher than its lowest hop. Values are for the settled form unless they say otherwise. A vacancy lies at that O site of the perfect film which is left over when all O are matched to those by the least movement, so it can move while trapped electrons stay on some of the same metals. An ionised one often settles at another site, and its main level then includes that move. Annealing, which wasn't done, would let an ionised one find lower sites and the glass close up further about it, and so raise its levels. A formation energy has the Fermi level at the conduction edge, counts O from ½O₂ and H from ½H₂ at rest, and has Kumagai and Oba's correction for a charge's images. A level (q/q′) is the Fermi level at which those charges tie. Levels are counted from the same method's conduction edge in the perfect cell, with its atoms at rest, so a negative one is in the gap and a positive one in the band. That edge is at Γ, from a 2×2×2 mesh. Electrons that spread over more than a quarter of the atoms are the band's, and give no value. Atoms' shares and charges, lengths and harmonic wavenumbers are r²SCAN's. A free energy adds the ideal gas and three modes for each atom that comes or goes, and no other change in the film's vibrations or edges. To see whether the glass itself had relaxed, each full shell's form was undone, with any missing O put back in the best of up to 25 holes. A form one hop away wasn't, and may include such a gain. It's the end of one of the lowest few hops, and others may end lower. In, Ga and Zn count as bonded to O within 2.65, 2.35 and 2.5 Å, and to H within 2.45, 2.2 and 2.25. A bond to O is broken or made if it passes that by 0.15 Å on both sides. Coordinates are in Å from the O, the vacant site, the H or the middle of two H.", "film's_making": "The film is modelled by 8 cubic, periodic and stoichiometric cells of 171 atoms, with no surface and no hydrogen of their own. A learned potential cooled each from a melt, at 10 K/ps from 1,900 to 700 K, at no pressure. r²SCAN relaxed the cells to zero pressure, though a cube keeps a shear stress of about 1 GPa, and aged them: it put a vacancy (neutral, and +2) or a proton at each O, or a hydride beside each metal atom, relaxed, undid that and relaxed again, and kept any form that was over 0.04 eV lower with no O–O or metal–metal bond. A wider search can still find lower ones. A sputtered or ALD film isn't made so, and its structure may differ.", "known_errors": "At 34 sites r²SCAN's search was repeated with twice the effort and another seed. Of their 60 forms, 49 kept their energy within 0.05 eV. Seven came out lower, by up to 0.4 eV (about 30% of r²SCAN's gap), and four higher, by up to 0.75. Forms in five compositions were relaxed again in cells eight times as large, in r²SCAN at the lower cutoff and with no new search. Some bare vacancies then gave their electrons to the band, and fell by 0.4 to 1.5 eV (30% of r²SCAN's gap or more), so the small cell can hold forms that a film wouldn't. They were all three neutral ones whose filled level lay within 0.3 eV of the conduction edge, three of 13 from there to 0.7, and seven of nine at +1 within 0.6, but none of 13 deeper forms. With electrons kept at the defect, 39 levels moved by 0.05 eV (root mean square; 4% of that gap), and 81 formation energies by 0.06, but 20 others, in which more than five atoms move over 0.5 Å, by 0.18 (15%). At the same structures, 16 r²SCAN levels differed in VASP by 0.04 eV, and 40 formation energies by 0.07 (root mean squares; 3 and 5% of the gap). From each method's conduction edge, 29 levels lay on average 0.57 eV higher in r²SCAN than in the RPA with G₀W₀'s edge, and 0.40 higher in HSE06 (19 and 14% of G₀W₀'s gap). DD-PBE0's and HISS's differed from the RPA's by 2 and 5% of it (root mean squares), though their gaps are 17% wider. Where the ionised vacancy barely stays at its site, how far it settles depends on the search. ", "lab_check": "We found no measured thermodynamic level or formation energy of this defect in an amorphous film, so those and their trends with composition are unchecked. In crystalline ZnO, each method makes the vacancy deep, with no stable +1 charge, as is observed. Its filled level's depth there was 32% (1.0 eV) less than its absorption peak's energy in HSE06, which misses our bar of 0.8 eV, and 9 to 11% less in DD-PBE0 and HISS. With no bar set, 53 neutral vacancies' filled levels in amorphous InGaZnO₄ were compared with the mean optical depths of states in two sorts of transistor, which were put down to vacancies only by comparison with DFT. On average HSE06's were 17 and 31% too shallow, DD-PBE0's 36 and 13% too deep, and HISS's within 15%. HSE06's gap of amorphous InGaZnO₄ is 21% under measured ones, and DD-PBE0's and HISS's are 8 to 9% over.", "cell": {"atoms": "In18 Ga36 Zn18 O99", "side_Å": 12.97, "film's_density_g/cm³": 5.66}, "site": "cell 4, site 84 (Ga3), an O that was chosen at random, apart from its cell's others", "that_O_in_the_perfect_film": {"its_metals_(and_how_many_O_each_has)": "Ga at 1.85 Å (4 O), Ga at 1.87 Å (4 O), Ga at 1.90 Å (4 O)", "Bader_charge_e": -1.33, "electron's_potential_energy_over_the_mean_at_O_eV": -0.4, "atoms_within_3.5_Å_xyz": "O 0.00 0.00 0.00; Ga 1.72 0.13 -0.67; Ga -0.48 -1.75 0.44; Ga -1.07 1.57 -0.03; O -0.23 2.36 1.49; O 1.98 1.98 -0.44; O 1.61 -0.54 -2.35; O 0.79 -2.35 1.58; O -2.19 -1.68 1.05; O -0.49 -2.69 -1.19; O -2.84 0.98 -0.13; O -0.54 2.59 -1.56; O 3.26 -0.57 0.08; O -1.19 0.24 -3.10; Ga 1.59 2.66 1.29; Zn -1.38 -1.61 -2.64"}, "cell's_gap_eV": {"r²SCAN": 1.41, "HSE06": 2.56, "DD-PBE0": 3.64, "HISS": 3.5, "HSE06, relaxed": 2.61}, "calculated_static_permittivity_in_the_correction": 12.2, "charges": [{"charge": "+2", "starting_structures": "28, of which 5 went to another place or bonding", "film's_change": {"furthest_move": "O by 1.50 Å", "move_over_0.5_Å": "8 O, 4 Ga and 2 Zn", "bonds_broken": "1 In–O, 2 Ga–O and 3 Zn–O", "bonds_made": "1 In–O, 5 Ga–O and 1 Zn–O"}, "atoms_within_3.5_Å_xyz": "Ga -1.40 2.02 0.03; O -0.25 2.11 1.43; Ga -0.82 -2.47 0.45; O 0.49 -2.19 1.58; Ga 2.61 0.44 -1.02; O 1.69 -0.52 -2.23; O 2.01 2.06 -0.36; O -2.49 -1.75 0.64; O -0.46 -2.78 -1.32; O -1.19 0.20 -2.91; O -0.62 2.67 -1.57; O -3.02 1.11 -0.06; O 3.43 -0.56 0.24", "formation_energy_eV": {"r²SCAN": 4.97, "HSE06": 5.25, "DD-PBE0": 6.23, "HISS": 6.58, "HSE06, relaxed": 5.32}, "of_which_the_images'_correction_in_r²SCAN_eV": 0.36, "a_lower_form_one_hop_away": {"hop": "the vacancy moves", "barrier_in_r²SCAN_eV": 0.59, "formation_energy_eV": {"r²SCAN": 3.66, "HSE06": 3.83, "DD-PBE0": 4.79, "HISS": 4.88, "HSE06, relaxed": 3.86}}}, {"charge": "+1", "starting_structures": "3, of which 2 gave electrons to the conduction band", "trapped_electrons": {"of_the_highest_filled_level": "Ga with 3 O has 22% (and gains 0.43 e), Ga with 3 O has 17% (and gains 0.36 e)", "closest_of_those_metals": "Ga–Ga at 2.83 Å, against 3.10 in the perfect film"}, "film's_change": {"furthest_move": "Ga by 0.53 Å", "move_over_0.5_Å": "1 Ga"}, "trapped_electrons'_Kohn–Sham_level_eV": {"r²SCAN": -1.4, "HSE06": -2.14, "DD-PBE0": -3.14, "HISS": -2.87, "HSE06, relaxed": -1.99}, "formation_energy_eV": {"r²SCAN": 5.15, "HSE06": 5.29, "DD-PBE0": 5.8, "HISS": 6.04, "HSE06, relaxed": 5.31}, "of_which_the_images'_correction_in_r²SCAN_eV": 0.11}, {"charge": "0", "starting_structures": "26, of which 2 gave electrons to the conduction band", "trapped_electrons": {"of_the_highest_filled_level": "Ga with 3 O has 18% (and gains 0.63 e), Ga with 3 O has 17% (and gains 0.60 e)", "closest_of_those_metals": "Ga–Ga at 2.47 Å, against 3.10 in the perfect film"}, "film's_change": {"furthest_move": "Ga by 0.48 Å"}, "atoms_within_3.5_Å_xyz": "Ga 1.51 -0.10 -0.54; Ga -0.24 -1.57 0.39; Ga -1.34 1.96 0.07; O 1.80 1.82 -0.42; O -0.27 2.13 1.56; O -2.01 -1.55 0.96; O 1.58 -0.54 -2.33; O -0.48 -2.74 -1.21; O 0.75 -2.52 1.62; O -0.62 2.63 -1.54; O -2.93 1.04 -0.10; Ga 1.55 2.55 1.28; O -1.20 0.23 -3.02; O 3.26 -0.60 0.05; Zn -1.41 -1.63 -2.64", "trapped_electrons'_Kohn–Sham_level_eV": {"r²SCAN": -1.19, "HSE06": -1.94, "DD-PBE0": -2.92, "HISS": -2.61, "HSE06, relaxed": -2.02}, "formation_energy_eV": {"r²SCAN": 4.23, "HSE06": 4.07, "DD-PBE0": 4.13, "HISS": 4.42, "HSE06, relaxed": 4.06}, "a_lower_form_one_hop_away": {"hop": "the vacancy moves", "barrier_in_r²SCAN_eV": 1.45, "formation_energy_eV": {"r²SCAN": 3.23, "HSE06": 2.99, "DD-PBE0": 3.06, "HISS": 3.35, "HSE06, relaxed": 3.0}}}], "level_(+2/0)_from_the_conduction_edge_eV": {"r²SCAN": -0.37, "HSE06": -0.59, "DD-PBE0": -1.05, "HISS": -1.08, "HSE06, relaxed": -0.63}, "that_level_with_the_lower_forms_one_hop_away_eV": {"r²SCAN": -0.22, "HSE06": -0.42, "DD-PBE0": -0.86, "HISS": -0.77, "HSE06, relaxed": -0.43}, "stable_charge_at_the_conduction_edge,_before_any_hop": {"r²SCAN": "0", "HSE06": "0", "DD-PBE0": "0", "HISS": "0", "HSE06, relaxed": "0"}, "those_methods_agree_on_it": true, "levels_with_every_charge_at_the_chosen_site_eV": {"(+2/+1)": {"r²SCAN": 0.18, "HSE06": 0.04, "DD-PBE0": -0.43, "HISS": -0.54, "HSE06, relaxed": -0.01}, "(+1/0)": {"r²SCAN": -0.92, "HSE06": -1.22, "DD-PBE0": -1.68, "HISS": -1.62, "HSE06, relaxed": -1.25}}, "correlation_energy_U_there,_the_second_electron's_level_less_the_first's_eV": {"r²SCAN": -1.1, "HSE06": -1.26, "DD-PBE0": -1.25, "HISS": -1.09, "HSE06, relaxed": -1.24}, "notes": ["At charge +2, the film doesn't go back once the defect is undone, but in r²SCAN stays 0.17 eV over where it began.", "At charge +1, the program warns of unconfirmed_state in relaxed HSE06."], "note_on_the_runs": "A run of rough relaxations has up to four, with the time of all and the steps of the longest.", "run_times": ["rough r²SCAN relaxations of a search, in our DFT code, 31 runs (170 to 171 atoms): 68 to 578 s each on 8 vCPUs (AMD EPYC, Intel Xeon).", "relaxations with a learned potential, and not DFT, 2 runs (170 atoms): 7 to 10 s each on one shared H100.", "r²SCAN relaxation and single point, in our DFT code, 4 runs (170 to 171 atoms): 210 to 608 s each on 8 vCPUs (AMD EPYC).", "single points in HSE06, DD-PBE0, HISS, with the search for lower states, in our DFT code, 4 runs (170 to 171 atoms): 38 to 131 s each on one H200.", "HSE06 relaxation and single point, in our DFT code, 4 runs (170 to 171 atoms): 22 to 80 s each on one H200.", "rough r²SCAN relaxations of a search, in our DFT code (170 atoms): 570 s on 4 vCPUs (AMD EPYC).", "the molecule O₂ in each method, in our DFT code (2 atoms): 88 s on one H200.", "r²SCAN force constants by finite differences, in our DFT code (171 atoms): 286 s on 8 vCPUs (AMD EPYC).", "rough r²SCAN relaxations of a search, in our DFT code (171 atoms): 12 s on one H200.", "r²SCAN relaxation and single point, in our DFT code (171 atoms): 13 s on one H200.", "single points in r²SCAN, HSE06, DD-PBE0, HISS, with the search for lower states, in our DFT code (171 atoms): 143 s on one H200.", "single points in HSE06, with the search for lower states, in our DFT code (171 atoms): 35 s on one H200."]}